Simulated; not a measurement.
{"material": "amorphous SiO₂/largely crystalline HfO₂ with an oxide layer of 75% Lu and 25% Pm", "family": "dipole layers between amorphous silica and largely crystalline hafnia", "design": {"dopant": "Pm", "codopant": "Lu", "share": 75}, "added_cations_1e14_per_cm2": {"Lu": 5.44, "Pm": 1.81}, "method": "Learned potentials made this structure. NEP89 quenched the two films, and PET-MAD relaxed them, and then, with every mass set to 25 u, melted the middle of the stack at 5000 K, held it at 3200 K for 4.5 ps, cooled it to 1400 K in 9 ps and then to 100 K, and relaxed it. r²SCAN in our DFT code at 500 eV (PAW, Γ point, dipole correction) then relaxed it for up to 12 steps, towards 0.12 eV/Å. Atoms tagged 0 stayed where the potentials put them, and those tagged 2 moved as one body. The undoped stacks' and crystalline oxides' values were calculated beforehand in our DFT code, with the same PAW files. A threshold shift is the vacuum step of a blank, which is the same stack with a layer of HfO₂, less this stack's. The learned potential is poor for open 4f shells, so it melted La in place of Pm, and only the DFT relaxation tells the two apart. There Pm is trivalent, with its 4f electrons held in the core, so their levels are left out of the gap.", "check_against_measurements": "This method missed its check: for six elements, differences between mean shifts were 0.32 V off, where 0.25 was allowed and predicting no change gives 0.44. That supports a large change's direction, and not its size. The other quantities are unchecked. No measured shift was compared for Lu. No measured shift was compared for Pm.", "limits": "There is no silicon channel, gate metal or fixed charge, and the layer was put at the interface by hand. The potentials have no explicit long-range electrostatics. PET-MAD's energies favour large dipoles more than r²SCAN's do, so it probably exaggerates differences between layers. The slab's free faces can set its gap. The melt's height is fixed by an assumed volume for each oxide, which the added thickness mostly repeats.", "note": "This is one small glass. Its step scatters from glass to glass by 0.6 to 1.2 V, depending on the layer, so only the mean of many is a prediction. A state's shares are as our DFT code divides it among the atoms, and another division would give other shares.", "caution": "Some of these results are doubtful; see the notes after them.", "zero_of_the_shifts": "The blank only adds HfO₂ to HfO₂, which should shift nothing, yet its vacuum step lies 0.26 ± 0.05 V from that of the stack with no layer, for an unknown cause. So the zero of these shifts is unsure by about that much, and those from the blank were mostly more negative than the measured ones.", "threshold_shift_of_all_cells_V": {"mean": -0.288, "standard_error": 0.068, "cells": 128, "mean_from_the_stack_with_no_layer": -0.024}, "r2SCAN": {"vacuum_step_hafnia_less_silica_eV": -0.615, "slab_gap_eV": 3.607, "highest_filled_state_shares": {"O": 0.95, "Si": 0.0, "Hf": 0.04, "Pm": 0.01, "Lu": 0.0}, "lowest_empty_state_shares": {"O": 0.52, "Si": 0.01, "Hf": 0.36, "Pm": 0.09, "Lu": 0.03}, "threshold_shift_V": -0.614, "largest_force_left_eV_per_angstrom": 0.151, "dopants": {"Lu": {"effective_coordination_number": 4.7, "oxygen_bond_angstrom": 2.191, "share_of_its_oxygens_on_Si": 0.48, "share_of_its_oxygens_on_Hf": 0.52}, "Pm": {"effective_coordination_number": 5.11, "oxygen_bond_angstrom": 2.397, "share_of_its_oxygens_on_Si": 0.0, "share_of_its_oxygens_on_Hf": 1.0}}, "Si_O_Si_bridges": 44, "oxygens_on_one_Si": 9, "O_O_bonds": 0}, "structure_from_the_learned_potentials": {"cell_angstrom": [10.5, 10.5, 29.0], "elements": "O Si O O Si Si O O O O O Si O Si O Si O O Si O O O O Si Si O Si O Si O Si O O O Si Si O O Si O O O Si O Si O Si Si Si O O O Si Si O O O Si O O O O O O O Si O O O O O O O O O Hf Hf O O O O O O O O Hf O O O O O O O Hf O O O O O O Hf Hf O O O O Hf O Hf Hf O O O Hf Hf O O O O Hf O O O Hf O Hf O O O Hf Hf Hf O Hf O Hf O Hf Hf Hf Hf O O Hf O O Pm O Lu Pm O Lu O Lu Lu Lu O O O O O O Lu O", "tags": "10000011001001100010110110111100101010111001000100110000111000100000101021221112222212211222121221111221111112211112122111212222222222111122111111111111111111111111", "positions_angstrom": [[8.466, 9.114, 9.494], [5.124, 1.172, 6.12], [5.323, 3.706, 8.458], [8.865, 1.651, 5.823], [7.66, 2.62, 6.342], [10.136, 1.412, 6.793], [8.702, 8.77, 14.119], [3.91, 0.534, 10.155], [8.237, 4.099, 6.089], [4.528, 6.225, 8.464], [0.9, 0.404, 12.216], [8.641, 9.618, 7.95], [7.549, 8.554, 5.098], [2.45, 3.691, 10.901], [1.289, 3.067, 9.957], [0.167, 6.698, 8.484], [8.772, 8.165, 7.248], [3.753, 8.69, 8.925], [2.995, 10.054, 9.321], [9.89, 0.076, 7.671], [9.772, 1.564, 10.272], [4.392, 0.219, 12.546], [0.75, 8.021, 7.688], [9.188, 5.589, 10.612], [1.322, 9.382, 11.785], [2.434, 0.303, 7.984], [7.55, 7.95, 10.214], [7.89, 6.363, 10.049], [9.944, 1.102, 11.806], [3.385, 4.493, 9.887], [5.025, 7.752, 8.508], [9.002, 6.321, 5.279], [5.958, 1.856, 10.227], [10.246, 2.674, 7.821], [8.875, 9.012, 12.574], [6.013, 2.256, 8.655], [3.21, 0.029, 14.988], [3.163, 4.462, 7.06], [10.284, 2.88, 9.454], [9.772, 2.292, 12.866], [7.693, 8.22, 11.798], [3.552, 1.296, 5.74], [1.809, 5.321, 6.758], [3.292, 2.464, 11.584], [9.44, 5.14, 6.308], [1.423, 5.681, 8.311], [2.34, 0.419, 6.374], [10.088, 2.2, 14.484], [8.935, 7.883, 5.639], [7.305, 10.165, 7.225], [1.731, 9.482, 10.234], [8.771, 0.051, 12.116], [4.047, 4.688, 8.452], [1.264, 8.144, 6.138], [5.156, 1.198, 7.758], [0.493, 4.634, 6.038], [6.062, 8.083, 9.686], [4.735, 1.429, 11.347], [9.366, 4.13, 9.961], [9.471, 5.82, 7.785], [0.996, 1.225, 5.968], [10.416, 8.448, 5.235], [9.388, 5.638, 12.215], [2.024, 6.709, 5.892], [6.22, 2.295, 5.63], [6.49, 9.203, 6.177], [7.465, 2.416, 7.946], [5.609, 8.139, 7.032], [10.41, 6.64, 10.093], [2.268, 9.375, 5.851], [9.832, 0.742, 15.256], [5.518, 10.246, 5.442], [4.374, 5.078, 23.852], [8.1, 6.493, 16.061], [6.858, 10.327, 22.084], [8.333, 3.327, 23.471], [6.57, 3.947, 18.736], [5.433, 4.984, 17.174], [6.644, 5.155, 14.468], [1.608, 3.324, 22.085], [4.376, 8.576, 23.849], [6.855, 3.328, 22.089], [9.581, 3.336, 21.884], [4.376, 1.577, 23.849], [4.056, 7.087, 15.056], [5.743, 5.078, 22.379], [4.334, 10.329, 21.892], [1.244, 2.138, 14.625], [9.253, 8.391, 19.33], [1.608, 6.824, 22.088], [1.934, 1.572, 23.899], [9.628, 1.579, 23.837], [0.15, 1.723, 20.204], [0.495, 5.074, 22.37], [7.206, 10.307, 17.707], [7.188, 8.578, 23.9], [1.933, 5.072, 23.901], [7.84, 2.502, 19.461], [0.381, 3.431, 18.208], [5.406, 8.625, 20.341], [7.932, 9.821, 15.72], [0.498, 8.573, 22.368], [4.33, 6.829, 21.893], [2.633, 1.709, 16.967], [3.182, 6.44, 19.08], [0.6, 0.32, 17.889], [1.367, 0.406, 15.969], [8.382, 4.995, 18.659], [5.039, 6.932, 19.363], [0.498, 1.573, 22.368], [7.189, 1.576, 23.899], [6.517, 7.193, 17.978], [3.26, 0.847, 19.527], [8.538, 6.994, 17.938], [9.609, 3.544, 19.726], [1.934, 8.575, 23.899], [9.261, 8.736, 16.901], [6.857, 6.827, 22.089], [1.611, 10.325, 22.082], [3.39, 9.52, 20.049], [5.382, 2.506, 17.989], [6.847, 0.957, 15.244], [9.627, 5.079, 23.845], [1.704, 1.897, 18.837], [9.628, 8.576, 23.84], [8.334, 6.825, 23.472], [4.328, 3.332, 21.894], [9.581, 6.828, 21.883], [7.186, 5.077, 23.902], [3.079, 3.323, 23.478], [8.335, 10.326, 23.469], [5.746, 1.576, 22.377], [9.584, 10.328, 21.883], [3.081, 10.323, 23.475], [1.509, 8.821, 19.917], [3.865, 3.56, 16.999], [6.142, 8.698, 15.379], [1.67, 5.219, 18.664], [3.08, 6.823, 23.478], [5.746, 8.578, 22.377], [0.494, 8.726, 18.17], [0.461, 6.692, 17.728], [0.417, 5.03, 20.256], [5.976, 6.541, 15.804], [4.042, 8.957, 18.28], [2.318, 8.454, 12.686], [8.377, 0.025, 19.62], [0.499, 6.252, 14.423], [0.966, 6.458, 12.437], [5.031, 0.246, 17.108], [1.519, 8.899, 16.345], [8.904, 5.45, 14.419], [2.899, 3.57, 18.874], [3.358, 1.862, 13.727], [6.48, 2.865, 14.34], [4.225, 9.044, 13.908], [1.91, 4.671, 12.039], [9.107, 3.4, 14.975], [2.479, 5.003, 16.709], [5.459, 2.347, 12.649], [4.497, 2.864, 15.208], [10.392, 8.526, 12.028], [1.98, 6.843, 15.79], [5.77, 5.136, 20.099]]}, "structure_after_r2SCAN": {"cell_angstrom": [10.5, 10.5, 29.0], "elements": "O Si O O Si Si O O O O O Si O Si O Si O O Si O O O O Si Si O Si O Si O Si O O O Si Si O O Si O O O Si O Si O Si Si Si O O O Si Si O O O Si O O O O O O O Si O O O O O O O O O Hf Hf O O O O O O O O Hf O O O O O O O Hf O O O O O O Hf Hf O O O O Hf O Hf Hf O O O Hf Hf O O O O Hf O O O Hf O Hf O O O Hf Hf Hf O Hf O Hf O Hf Hf Hf Hf O O Hf O O Pm O Lu Pm O Lu O Lu Lu Lu O O O O O O Lu O", "tags": "10000011001001100010110110111100101010111001000100110000111000100000101021221112222212211222121221111221111112211112122111212222222222111122111111111111111111111111", "positions_angstrom": [[8.465, 9.142, 9.495], [5.124, 1.172, 6.12], [5.323, 3.706, 8.458], [8.865, 1.651, 5.823], [7.66, 2.62, 6.342], [10.136, 1.412, 6.793], [8.68, 8.932, 14.112], [3.936, 0.56, 10.138], [8.237, 4.099, 6.089], [4.528, 6.225, 8.464], [0.797, 0.549, 12.184], [8.641, 9.618, 7.95], [7.549, 8.554, 5.098], [2.375, 3.764, 10.864], [1.184, 3.193, 9.945], [0.167, 6.698, 8.484], [8.772, 8.165, 7.248], [3.753, 8.69, 8.925], [3.012, 10.071, 9.329], [9.89, 0.076, 7.671], [9.689, 1.601, 10.21], [4.45, 0.47, 12.546], [0.75, 8.021, 7.688], [9.153, 5.634, 10.613], [1.265, 9.535, 11.793], [2.434, 0.303, 7.984], [7.534, 8.004, 10.225], [7.874, 6.424, 10.04], [9.84, 1.224, 11.769], [3.358, 4.524, 9.87], [5.025, 7.752, 8.508], [9.002, 6.321, 5.279], [5.97, 1.888, 10.227], [10.246, 2.674, 7.821], [8.836, 9.132, 12.56], [6.013, 2.256, 8.655], [3.191, 0.515, 14.947], [3.163, 4.462, 7.06], [10.199, 2.932, 9.438], [9.652, 2.501, 12.716], [7.669, 8.293, 11.804], [3.552, 1.296, 5.74], [1.809, 5.321, 6.758], [3.161, 2.476, 11.465], [9.44, 5.14, 6.308], [1.423, 5.681, 8.311], [2.34, 0.419, 6.374], [9.993, 2.579, 14.323], [8.935, 7.883, 5.639], [7.305, 10.165, 7.225], [1.737, 9.552, 10.254], [8.677, 0.172, 12.109], [4.047, 4.688, 8.452], [1.264, 8.144, 6.138], [5.156, 1.198, 7.758], [0.493, 4.634, 6.038], [6.049, 8.118, 9.685], [4.69, 1.572, 11.303], [9.267, 4.174, 9.945], [9.471, 5.82, 7.785], [0.996, 1.225, 5.968], [10.416, 8.448, 5.235], [9.378, 5.743, 12.202], [2.024, 6.709, 5.892], [6.22, 2.295, 5.63], [6.49, 9.203, 6.177], [7.465, 2.416, 7.946], [5.609, 8.139, 7.032], [10.407, 6.655, 10.086], [2.268, 9.375, 5.851], [9.737, 1.149, 15.142], [5.518, 10.246, 5.442], [4.123, 5.73, 23.678], [7.96, 6.912, 16.113], [6.608, 10.979, 21.911], [8.082, 3.979, 23.298], [6.34, 4.498, 18.654], [5.314, 5.449, 17.052], [6.572, 5.631, 14.385], [1.358, 3.976, 21.912], [4.125, 9.228, 23.675], [6.605, 3.98, 21.915], [9.33, 3.988, 21.71], [4.126, 2.229, 23.675], [3.962, 7.502, 15.046], [5.493, 5.73, 22.205], [4.083, 10.981, 21.718], [1.149, 2.542, 14.46], [9.126, 9.046, 19.224], [1.358, 7.476, 21.914], [1.683, 2.224, 23.725], [9.378, 2.231, 23.664], [-0.181, 2.348, 19.987], [0.244, 5.726, 22.197], [7.2, 10.936, 17.471], [6.937, 9.23, 23.726], [1.682, 5.724, 23.727], [7.671, 3.084, 19.273], [0.167, 4.132, 18.063], [5.04, 9.282, 20.126], [7.886, 10.301, 15.58], [0.247, 9.225, 22.195], [4.079, 7.481, 21.72], [2.47, 2.312, 16.861], [3.031, 7.164, 18.733], [0.401, 0.874, 17.761], [1.317, 0.894, 15.893], [8.113, 5.635, 18.666], [4.806, 7.474, 19.383], [0.248, 2.225, 22.194], [6.938, 2.228, 23.725], [6.246, 7.766, 17.938], [2.705, 1.724, 19.854], [8.266, 7.626, 17.946], [9.384, 4.23, 19.582], [1.683, 9.227, 23.726], [9.095, 9.206, 16.794], [6.607, 7.479, 21.916], [1.36, 10.977, 21.909], [3.157, 10.342, 19.83], [5.159, 3.026, 17.964], [6.804, 1.443, 15.0], [9.376, 5.731, 23.671], [1.444, 2.544, 18.666], [9.378, 9.228, 23.666], [8.084, 7.477, 23.299], [4.078, 3.984, 21.72], [9.33, 7.48, 21.71], [6.936, 5.729, 23.728], [2.828, 3.975, 23.304], [8.084, 10.978, 23.296], [5.495, 2.228, 22.204], [9.333, 10.98, 21.71], [2.83, 10.975, 23.301], [1.378, 9.416, 19.752], [3.68, 4.096, 16.886], [6.083, 9.154, 15.244], [1.503, 5.823, 18.517], [2.83, 7.475, 23.304], [5.496, 9.23, 22.203], [0.342, 9.247, 18.04], [0.35, 7.251, 17.563], [0.233, 5.695, 20.094], [5.882, 6.997, 15.734], [3.678, 10.288, 17.982], [2.255, 8.676, 12.756], [8.477, 0.788, 19.356], [0.438, 6.581, 14.319], [0.96, 6.587, 12.356], [5.094, 1.043, 16.778], [1.351, 9.416, 16.193], [8.828, 5.938, 14.433], [2.722, 4.204, 18.721], [3.314, 2.256, 13.659], [6.408, 3.341, 14.142], [4.207, 9.42, 13.955], [1.907, 4.746, 12.036], [9.038, 3.817, 14.768], [2.308, 5.511, 16.54], [5.307, 2.722, 12.517], [4.48, 3.236, 15.169], [10.339, 8.653, 11.972], [1.838, 7.365, 15.668], [5.516, 5.686, 20.008]]}, "notes_on_the_results": {"known_limit": "Where our DFT code holds a lanthanide's 4f shell in the core, it uses pslibrary's PAW files with an added f projector. That projector was set by agreement with VASP, so a repeat in VASP isn't wholly independent. "}, "run_times": ["melt and quench of 2 cells with the learned potential PET-MAD, 64 runs (164 atoms): 2,552 to 5,030 s each on 4 vCPUs (AMD EPYC, Intel Xeon).", "r²SCAN relaxation in our DFT code, 128 runs (164 atoms): 147 to 1,136 s each on 16 vCPUs (AMD EPYC, Intel Xeon).", "HSE06 single point in our DFT code, 4 runs (164 atoms): 464 to 1,301 s each on 16 vCPUs (AMD EPYC, Intel Xeon)."]}